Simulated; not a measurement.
{"formula": "K3Ag3As2", "space_group": "R-3m", "property": "self-trapping of a carrier as a small polaron", "of": {"carrier": "electron"}, "method": {"name": "r²SCAN+rVV10 supercell at one k-point, searched from several distortions in PBEsol, with the carrier's self-interaction avoided by taking its energy from an orbital of the distorted, neutral cell and its forces from a run with a twentieth of it", "program": "VASP 6.6.1, with our DFT code for the permittivities", "known_error": "In 34 cases in oxides and halides, of which only three were free holes, it agreed with measurement on whether a carrier traps itself."}, "notes": ["A starting distortion around a single atom was calculated for K and Ag, and for no other element.", "The remaining notes are on the crystal's structure and ground state.", "The gap in r²SCAN+rVV10 is typically 20 to 30% too narrow, by our tests."], "values": {"trapping_energy_eV": 0.0}, "structure": {"cell": {"a": 5.909, "c": 21.313}, "sites": [["K", "3a", 0, 0, 0], ["K", "6c", 0, 0, 0.4089], ["Ag", "9d", 0.5, 0, 0.5], ["As", "6c", 0, 0, 0.2557]], "relaxed_in": "r²SCAN+rVV10", "starting_structure": "a measured one from the Crystallography Open Database"}, "ground_state": {"method": "r²SCAN+rVV10", "program": "our DFT code", "energy_above_hull_meV_per_atom": 0, "magnetic_order": "none"}, "notes_on_the_results": {"notes": ["The supercell has 48 atoms, and its images lie 11.5 Å apart. In that cell, at one mean-value k-point, away from Γ, VASP relaxed four starting distortions with PBEsol, in which none bound the electron, and then the likeliest of them with r²SCAN+rVV10. In r²SCAN+rVV10, at that k-point, the undistorted cell's lowest empty orbital is 47% on Ag, 40% on K and 13% on As, counting only what lies within spheres about the atoms, which would miss much of it if it is s-like.", "No self-trapped electron was found. From the likeliest starting structure it spread too far to count as localised in both functionals, even when the forces that it exerts on the atoms were artificially increased. So the trapping energy is given as 0. A large polaron, wider than the cell, isn't ruled out."]}, "run_times": {"this_property": ["Our DFT code, r²SCAN single point, 2 runs (8 atoms): 6 s (50 k-points) and 6 s (196 k-points) on 4 vCPUs (AMD EPYC).", "Our DFT code, r²SCAN single point with band energies, 2 runs (8 atoms, 50 k-points): 4 s (bands at 12 k-points) and 7 s (bands at 48 k-points) on 4 vCPUs (AMD EPYC).", "Our DFT code, r²SCAN DFPT Γ-point phonons, permittivity and Born charges with their ground state (8 atoms, 128 k-points, further k-points of its own for the field's response): 62 s on 16 vCPUs (AMD EPYC)."]}}